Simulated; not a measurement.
{"material": "amorphous Si₇₁Ca₂₉ oxynitride with 44% N", "family": "silicate glasses and oxynitrides", "design": {"base": "Si", "second": "Ca", "second_percent": 29, "third": null, "third_percent": 0, "fourth": null, "fourth_percent": 0, "nitrogen": 44}, "nominal_atomic_percent": {"Ca": 12.08, "N": 25.68, "O": 32.68, "Si": 29.56}, "method": "One cell of this glass, which learned potentials quenched from the melt and DFT then relaxed. One cell's values scatter about the glass's. Springs kept the hot anions from pairing. So fast a quench leaves more disorder than a real glass has, and the composition may really crystallise or unmix. VASP then calculated the cells in r²SCAN+rVV10 at one k-point, without spin. A cell counts as relaxed if no force is over 0.15 eV/Å. A learned potential proposes how the ions follow a strain or a field, and directions in which it slides are pinned. That can leave one cell's modulus a fifth too high. The moduli are Voigt's averages, an upper bound. Neighbours are counted within 1.32 times the cation's usual distance to its three nearest anions, and their means are over the cations. The mean bond length averages each kind of bond's median. The formation energy is from the elements' crystals and molecules, whose runs had their own cutoff and k-meshes, with no correction. The electrons' responses are plain r²SCAN's. The spectrum is of independent electrons on a finer mesh, with the empty bands raised by HSE06's shift. Tauc's line is fitted where α is 30,000 to 200,000 per cm, and no gap is given where it ends well below the cells' lowest transitions. The index is at 633 nm, from ε∞ in a finite field, with that spectrum's dispersion.", "check_against_measurements": {"summary": "Against measurements on dense films and bulk glasses of oxides and oxynitrides, this method's mean error, and its root-mean-square error in a change, were: density 1% low and 5% (45 cases); Young's modulus 18% low and 21% (29 cases); index 1% high and 3% (34 cases); dielectric constant κ 3% low and 37% (76 cases); Tauc gap 13% low and 23% (31 cases, and 1 with no value). Over amorphous materials of all sorts, they were 1% high and 2% for 50 bond lengths, and 1% high and 13% for 53 coordination numbers. No formation energy or thermal conductivity was compared.", "properties": {"density": {"bar": "met", "least_change_taken_as_resolved": "12%"}, "Young's modulus": {"bar": "missed, with an error in a change of 21% (23% among films), against a bar of 11% and 64% for predicting no change", "least_change_taken_as_resolved": "26%"}, "refractive index": {"bar": "missed, with an error in a change of 4.1% among films, against a bar of 3.5% and 19% for predicting no change", "least_change_taken_as_resolved": "7%"}, "dielectric constant κ": {"bar": "missed, with an error in a change of 37% (45% among films), against a bar of 15% and 90% for predicting no change", "least_change_taken_as_resolved": "45%"}, "Tauc gap": {"bar": "missed, with an error in a change of 23%, against a bar of 9% and 39% for predicting no change", "least_change_taken_as_resolved": "26%"}, "mean bond length": {"bar": "missed, with an error in a change of 2.7% among films, against a bar of 2% and 22% for predicting no change", "least_change_taken_as_resolved": "4%"}, "mean coordination number": {"bar": "missed, with an error in a change of 13% (15% among films), against a bar of 10% and 69% for predicting no change", "least_change_taken_as_resolved": "17%"}}}, "atoms_in_the_cell": {"Ca": 12, "N": 26, "O": 33, "Si": 30}, "density_g_per_cm3": 2.841, "youngs_modulus_gpa": 123.016, "mean_coordination": 4.643, "mean_bond_length_angstrom": 1.98, "formation_energy_ev_per_atom": -2.229, "bulk_modulus_gpa": 82.409, "shear_modulus_gpa": 49.159, "failures": [], "structure_from_the_learned_potential": {"cubic_cell_side_angstrom": 10.905, "positions_angstrom": {"Ca": [[4.355, 1.088, 1.315], [7.298, 4.434, 7.848], [3.939, 5.598, 8.361], [2.015, 8.652, 7.75], [7.217, 8.44, 5.335], [2.146, 6.098, 1.115], [7.055, 1.059, 7.272], [5.396, 6.957, 2.897], [10.257, 7.601, 1.032], [2.552, 2.349, 8.071], [6.883, 3.024, 3.893], [10.187, 0.34, 8.327]], "N": [[7.013, 7.964, 7.591], [9.643, 4.704, 7.025], [10.687, 5.604, 10.683], [2.152, 5.067, 3.898], [10.786, 6.094, 5.367], [2.964, 10.155, 6.232], [8.192, 3.811, 0.039], [8.552, 9.718, 9.38], [4.181, 7.616, 7.075], [4.42, 1.554, 6.879], [4.315, 3.256, 4.3], [1.956, 1.662, 4.944], [2.122, 7.718, 5.117], [8.889, 2.529, 8.44], [4.068, 1.331, 9.84], [9.262, 5.746, 1.954], [7.837, 10.217, 1.297], [2.477, 1.911, 2.246], [8.759, 10.012, 6.68], [5.118, 10.06, 8.158], [3.987, 0.525, 3.934], [6.668, 4.827, 2.35], [1.692, 10.188, 3.513], [9.267, 1.193, 10.859], [6.528, 3.176, 6.151], [0.352, 2.129, 7.096]], "O": [[2.418, 5.247, 9.907], [4.264, 6.684, 0.995], [7.488, 7.059, 3.673], [1.462, 8.028, 0.181], [10.406, 9.714, 0.518], [8.565, 10.104, 3.946], [3.676, 4.221, 6.433], [5.029, 7.501, 9.441], [6.78, 1.79, 9.611], [5.799, 10.462, 5.619], [8.487, 4.745, 4.388], [6.484, 0.62, 3.402], [1.992, 10.669, 0.809], [4.385, 6.174, 4.819], [10.704, 9.049, 5.039], [5.377, 10.228, 0.012], [6.253, 5.531, 10.569], [10.268, 0.766, 5.042], [10.416, 3.312, 1.33], [6.529, 7.91, 0.707], [4.752, 8.644, 4.464], [9.618, 7.58, 7.578], [0.85, 6.241, 8.078], [5.542, 3.1, 0.488], [3.093, 9.571, 9.776], [0.815, 9.988, 9.157], [0.763, 7.435, 3.11], [0.545, 3.755, 8.929], [8.567, 1.669, 2.555], [5.106, 3.738, 8.816], [10.869, 0.852, 2.198], [10.602, 3.314, 4.745], [5.513, 9.533, 2.477]], "Si": [[5.272, 10.366, 3.979], [5.431, 8.305, 8.012], [4.466, 10.803, 6.704], [8.021, 5.672, 3.022], [5.457, 6.909, 10.874], [1.513, 9.555, 10.575], [1.106, 8.747, 4.104], [1.531, 0.494, 2.184], [10.443, 6.287, 7.071], [4.891, 2.939, 6.073], [3.153, 2.099, 3.758], [4.361, 10.57, 9.629], [6.343, 9.475, 1.064], [2.571, 0.042, 4.818], [6.675, 4.335, 0.745], [9.839, 1.828, 1.469], [5.282, 2.503, 9.819], [10.284, 3.268, 7.863], [3.525, 4.74, 4.784], [8.314, 2.353, 10.003], [7.938, 0.168, 2.783], [9.654, 4.673, 0.739], [9.854, 4.646, 5.258], [8.455, 8.817, 7.951], [0.373, 1.991, 5.442], [0.867, 5.265, 9.492], [1.255, 6.362, 4.385], [9.6, 10.229, 5.253], [3.826, 7.681, 5.446], [9.032, 10.326, 10.866]]}}, "structure_relaxed_by_dft": {"cubic_cell_side_angstrom": 10.9, "positions_angstrom": {"Ca": [[4.371, 1.087, 1.335], [7.29, 4.442, 7.86], [3.944, 5.586, 8.366], [2.03, 8.649, 7.785], [7.197, 8.444, 5.341], [2.153, 6.114, 1.112], [7.035, 1.065, 7.278], [5.389, 6.964, 2.9], [10.244, 7.594, 1.031], [2.563, 2.345, 8.107], [6.856, 3.035, 3.892], [10.183, 0.345, 8.273]], "N": [[7.014, 7.95, 7.598], [9.632, 4.702, 7.024], [10.665, 5.624, 10.668], [2.142, 5.046, 3.905], [10.772, 6.086, 5.354], [2.956, 10.146, 6.234], [8.189, 3.813, 0.042], [8.565, 9.718, 9.375], [4.189, 7.599, 7.067], [4.423, 1.551, 6.89], [4.322, 3.257, 4.302], [1.956, 1.66, 4.931], [2.119, 7.709, 5.1], [8.88, 2.521, 8.426], [4.077, 1.313, 9.856], [9.257, 5.744, 1.959], [7.866, 10.209, 1.292], [2.492, 1.913, 2.236], [8.75, 9.999, 6.674], [5.112, 10.051, 8.161], [3.978, 0.515, 3.929], [6.653, 4.837, 2.346], [1.69, 10.179, 3.507], [9.285, 1.201, 10.852], [6.525, 3.181, 6.158], [0.37, 2.15, 7.093]], "O": [[2.414, 5.258, 9.903], [4.27, 6.695, 0.998], [7.476, 7.063, 3.676], [1.443, 8.014, 0.159], [10.457, 9.724, 0.487], [8.542, 10.127, 3.951], [3.667, 4.212, 6.44], [5.021, 7.503, 9.437], [6.784, 1.788, 9.614], [5.797, 10.447, 5.616], [8.461, 4.746, 4.391], [6.464, 0.636, 3.373], [1.994, 10.658, 0.812], [4.379, 6.164, 4.812], [10.677, 9.026, 5.005], [5.373, 10.192, 0.027], [6.237, 5.517, 10.545], [10.282, 0.752, 5.066], [10.429, 3.324, 1.324], [6.557, 7.89, 0.694], [4.729, 8.64, 4.456], [9.624, 7.586, 7.576], [0.854, 6.233, 8.06], [5.542, 3.096, 0.497], [3.067, 9.566, 9.773], [0.802, 9.997, 9.132], [0.768, 7.421, 3.088], [0.531, 3.76, 8.941], [8.563, 1.687, 2.545], [5.088, 3.713, 8.81], [10.867, 0.857, 2.2], [10.576, 3.305, 4.74], [5.567, 9.497, 2.495]], "Si": [[5.269, 10.358, 3.972], [5.428, 8.299, 8.009], [4.459, 10.796, 6.71], [8.009, 5.674, 3.022], [5.463, 6.905, 10.864], [1.449, 9.561, 10.583], [1.103, 8.737, 4.09], [1.54, 0.501, 2.183], [10.432, 6.287, 7.058], [4.885, 2.936, 6.078], [3.154, 2.105, 3.755], [4.349, 10.545, 9.638], [6.373, 9.457, 1.063], [2.564, 0.036, 4.817], [6.673, 4.335, 0.744], [9.849, 1.842, 1.466], [5.282, 2.489, 9.827], [10.278, 3.271, 7.86], [3.518, 4.728, 4.785], [8.32, 2.356, 9.998], [7.93, 0.184, 2.771], [9.65, 4.679, 0.741], [9.832, 4.639, 5.254], [8.454, 8.809, 7.952], [0.381, 1.997, 5.439], [0.86, 5.273, 9.486], [1.25, 6.348, 4.377], [9.591, 10.218, 5.247], [3.818, 7.67, 5.443], [9.058, 10.335, 10.847]]}}, "run_times": ["melt and quench on the learned potential PET-MAD-S 1.6 (with VASP's single points, to correct its pressure), 6 runs (101 to 103 atoms): 7,093 to 7,779 s each on 4 vCPUs (AMD EPYC).", "r²SCAN+rVV10 relaxation in VASP, 6 runs (101 to 103 atoms): 370 to 867 s each on 16 vCPUs (AMD EPYC, Intel Xeon).", "r²SCAN response to a field in VASP, 4 runs (101 to 103 atoms): 1,043 to 2,042 s each on 16 vCPUs (AMD EPYC).", "r²SCAN+rVV10 force constants in VASP, 4 runs (101 to 103 atoms): 428 to 794 s each on 16 vCPUs (AMD EPYC, Intel Xeon).", "r²SCAN+rVV10 elastic constants in VASP, 6 runs (101 to 103 atoms): 669 to 1,490 s each on 16 vCPUs (AMD EPYC, Intel Xeon).", "HSE06 levels in VASP, 4 runs (101 to 103 atoms): 130 to 276 s each on 16 vCPUs (AMD EPYC).", "r²SCAN optical spectrum in VASP, 4 runs (101 to 103 atoms): 634 to 1,739 s each on 16 vCPUs (AMD EPYC).", "r²SCAN response to a field in VASP (again, by damped steps, as the Born charges had missed their sum rule) (101 atoms): 2,476 s on 16 vCPUs (AMD EPYC)."]}